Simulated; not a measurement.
{"formula": "Ca2Ge7O16", "space_group": "P-4b2", "property": "large polarons", "method": {"name": "r²SCAN, by Fröhlich's model and Feynman's solution of it, from the band masses, the Born charges and the vibrations at Γ", "program": "dft", "known_error": "In our tests on six simple semiconductors and halides, the electrons' coupling lay within 20% of the value that follows from measurements in five (listed by Devreese, arXiv:cond-mat/0004497) and was half of it in CuCl (whose measured phonon we took from memory), and holes, edges of d or f bands and compounds of Pb, Bi or Po weren't tested."}, "notes": ["Masses are in electron masses, at the polar phonons' energy from each band edge, and α is the Fröhlich coupling. The model leaves out short-range forces, which can trap a carrier whatever its α.", "Here k is in the reciprocal vectors of the cell that is given.", "The remaining notes are on the crystal's structure and ground state.", "The gap in r²SCAN is typically 20 to 30% too narrow, by our tests."], "caution": "Some of these results are doubtful; see the notes after them.", "values": {"electron_frohlich_coupling": 1.79, "electron_polaron_binding_meV": 125, "electron_polaron_mass_m_e": 0.54, "hole_frohlich_coupling": null, "hole_polaron_binding_meV": null, "hole_polaron_mass_m_e": null, "mean_longitudinal_polar_phonon_meV": 68}, "structure": {"cell": {"a": 11.372, "c": 4.651}, "sites": [["Ca", "4g", 0.1648, 0.6648, 0], ["Ge", "2d", 0, 0.5, 0.5], ["Ge", "4g", 0.3664, 0.8664, 0], ["Ge", "8i", 0.0666, 0.1875, 0.4904], ["O", "8i", 0.001, 0.3833, 0.2519], ["O", "8i", 0.0279, 0.2805, 0.7759], ["O", "8i", 0.0678, 0.8598, 0.3387], ["O", "8i", 0.1698, 0.2343, 0.2312]], "relaxed_in": "r²SCAN", "starting_structure": "a measured one from the Crystallography Open Database"}, "ground_state": {"method": "r²SCAN", "program": "dft", "energy_above_hull_meV_per_atom": 2, "magnetic_order": "none"}, "notes_on_the_results": {"notes": ["ε∞ is 3.30 and ε₀ is 9.52, and 1/ε∞ − 1/ε₀, as a mean over directions, is 0.198. The longitudinal polar modes that screen most lie between 34 and 109 meV. One mean stands for them only roughly.", "Electrons, at Γ: the conductivity mass is 0.39, and α uses ⟨√m⟩² = 0.39. Summed over the polar modes, α is 1.79, and with a mean phonon of 68 meV the length √(ħ/2mω) is 12.0 Å. The polaron is bound by 125 meV, and its mass is 0.54.", "Holes, at a point near k = (0.5, 0.5, 0.28): the conductivity mass is 7.7, and α uses ⟨√m⟩² = 9.0. Summed over the polar modes, α is 8.67, and with a mean phonon of 68 meV the length √(ħ/2mω) is 2.5 Å. The polaron is bound by 740 meV, and its mass is 430. The polaron's binding and mass are unsure, since so strongly coupled a carrier may well trap itself and hop, which a large polaron's model doesn't describe. None of these numbers for the holes counts as a value, since in r²SCAN another valley, or a flat stretch of the band, lies within 0.05 eV of their edge, and the model leaves that out.", "The stiffness against its softest strain is too small, or too uncertain, to tell whether the structure is mechanically stable."]}, "run_times": {"this_property": ["r²SCAN DFPT Γ-point phonons, permittivity and Born charges with their ground state (50 atoms, 16 k-points, 128-point k-mesh for the field's response in a reduced basis): 60 min on 16 vCPUs (AMD EPYC).", "r²SCAN single point with band energies, 2 runs (50 atoms, 16 k-points, bands at 49 k-points): 92 s to 2.5 min each on 16 vCPUs (AMD EPYC).", "r²SCAN single point with band energies, 2 runs (50 atoms, 16 k-points, bands at 3 k-points): 2.1 to 2.3 min each on 4 vCPUs (AMD EPYC).", "Together these used 17 vCPU-hours."]}}